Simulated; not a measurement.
{"formula": "Hf2ZrN", "space_group": "Pnna", "property": "Bader charges", "method": {"name": "r²SCAN, with Bader's analysis of the density", "program": "our DFT code", "known_error": "In our tests on over 100 crystals, our DFT code's and VASP's mean charges of an element differed by 0.01 e in the median, and by about 0.3 e at most, in perchlorates, where our DFT code's match a calculation with all the electrons."}, "notes": ["A Bader charge is not an oxidation state: in a salt it's usually smaller, and in an alloy it also counts how the atoms share the space.", "Our own script averages the atoms' charges, and gives any maximum of the density on a bond between two like atoms of a non-metal or metalloid to those atoms.", "Electrons between the atoms, as in an electride, count as an atom's unless the density has a maximum there.", "The values leave out spin–orbit coupling."], "structure": {"cell": {"a": 5.611, "b": 5.157, "c": 9.801}, "sites": [["Hf", "8e", 0.0766, 0.2465, 0.0786], ["Zr", "4d", 0.5959, 0.25, 0.25], ["N", "4c", 0.25, 0, 0.9209]], "relaxed_in": "r²SCAN", "starting_structure": "a calculated one from the Alexandria database"}, "values": {"mean_charges_e": {"Hf": 0.58, "Zr": 0.83, "N": -1.99}, "mean_basin_volumes_Å3": {"Hf": 20.3, "Zr": 18.4, "N": 11.8}}, "ground_state": {"method": "r²SCAN", "program": "our DFT code", "energy_above_hull_meV_per_atom": 9, "magnetic_order": "none"}, "run_times": {"this_property": ["Our DFT code, r²SCAN single point with Bader charges (16 atoms, 320 k-points): 33 s on 16 vCPUs (AMD EPYC)."]}}